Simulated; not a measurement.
{"formula": "ZrO2", "space_group": "Pbca", "property": "point defect", "of": {"defect": "interstitial Li"}, "method": {"name": "HSE06 supercell at one k-point, with the atoms held where r²SCAN left them after a search in PBEsol, and corrected for its size", "program": "VASP 6.6.1, with our DFT code for the band gap and the permittivities, and pydefect 0.10.1 for the correction"}, "notes": ["Charges from +1 to −1 were calculated, in a supercell of 96 atoms whose images lie 10.5 Å apart. There, at one mean-value k-point, away from Γ, VASP relaxed eight defect structures with PBEsol, and then, with r²SCAN, the best at each charge that the defect held. A relaxation stops, often at its first step in the second functional, once it is predicted to gain under 4 meV more in the first or 8 meV in the second, and that gain is counted. One that runs out of steps may have up to 50 meV left. The size correction (after Kumagai and Oba) uses a static permittivity of 22 to 28 by axis.", "Only its likeliest places were calculated, so a lower one may have been missed. Only the nearest neighbours are listed, so longer bonds may be left out.", "The remaining notes are on the crystal's structure and ground state.", "The gap in r²SCAN is typically 20 to 30% too narrow, by our tests."], "caution": "Some of these results are doubtful; see the notes after them.", "values": {"host_band_gap_eV": 5.38, "stable_charges": [1, 0], "further_charges_may_be_stable": true, "transition_levels": [{"charges": "+1/0", "above_valence_band_eV": null, "below_conduction_band_eV": null}]}, "structure": {"cell": {"a": 5.099, "b": 10.092, "c": 5.27}, "sites": [["Zr", "8c", 0.247, 0.1156, 0.0342], ["O", "8c", 0.0021, 0.0222, 0.7388], ["O", "8c", 0.1277, 0.7104, 0.3742]], "relaxed_in": "r²SCAN", "starting_structure": "a calculated one from the Materials Project"}, "ground_state": {"method": "r²SCAN", "program": "our DFT code", "energy_above_hull_meV_per_atom": 13, "magnetic_order": "none"}, "notes_on_the_results": {"notes": ["VASP then ran HSE06 on two of the defect's structures and on the perfect cell, with the atoms held. Those are the states that were stable in r²SCAN or might become so, and the hybrid hasn't tested any other charge. The valence-band top is the perfect cell's highest level, moved by r²SCAN's step from its k-point to the true top, and the gap of 5.4 eV is HSE06's by our DFT code.", "As the Fermi level rises through the gap, the defect's charge goes from +1 to 0. (+1/0) isn't settled: at a charge of 0, the study in r²SCAN, with self-interaction taken out, traps its electron, and the hybrid binds it less than that study does, and by under 0.6 eV if at all, on a structure from that study. It isn't known whether the defect can turn negative.", "Counting from the valence-band top, the study from r²SCAN's energies, in the same gap, has (+1/0) at 4.91 eV. That study's energy at a charge of 0 isn't plain r²SCAN's, whose self-interaction tends to spread a carrier. The trapped electron's energy is taken from its orbital, as calculated in the same structure without that carrier.", "At a charge of +1, it has 5 O at 1.74 to 2.12 Å.", "With self-interaction taken out, the study in r²SCAN traps an electron 0.47 eV from the conduction-band bottom, at a charge of 0. Methods can differ by half an eV or more on such a carrier, even on one structure.", "These further numbers aren't settled. A state at a charge of 0 isn't counted, since a carrier is bound less than in r²SCAN with its self-interaction taken out. If it is counted, then by HSE06's own states, at +1 and 0, (+1/0) lies 0.24 eV below the conduction-band bottom.", "No starting structure put a second electron into the first one's distortion, so a state with two may lie lower than any here, which would deepen its level or add one.", "HSE06 often makes so wide a gap too narrow, by a few tenths of an eV or, in the widest, by over 2 eV, so levels may lie further from one edge or both than is given, and one just inside the true gap may be missed.", "The remaining notes are on the crystal's structure and ground state.", "The crystal lies 13 meV per atom above another structure of this formula, a measured one (COD 2300296) in space group P2_1/c."], "on_the_method": {"known_error": "This sort of defect wasn't checked systematically, but donors' levels deeper than 0.1 eV were 0.3 eV from measured ones on average, and anion vacancies' 0.5 eV."}}, "run_times": {"this_property": ["Our DFT code, r²SCAN single point (24 atoms, 48 k-points): 15 s on 4 vCPUs (AMD EPYC).", "Our DFT code, HSE06 single point with band energies (24 atoms, 18 k-points, bands at 3 k-points): 66 s on 16 vCPUs (AMD EPYC).", "Our DFT code, r²SCAN single point with band energies (24 atoms, 64 k-points, bands at 4 k-points): 18 s on 4 vCPUs (AMD EPYC).", "Our DFT code, r²SCAN DFPT Γ-point phonons, permittivity and Born charges with their ground state (24 atoms, 48 k-points, further k-points of its own for the field's response): 71 s on 16 vCPUs (AMD EPYC).", "pydefect, finite-size charge corrections, 16 runs: 2 to 4 s each on 4 vCPUs (AMD EPYC), summing to 39 s.", "Its runs, timed or not, include those on the perfect crystal, and the semilocal search for the defect's structures."]}}